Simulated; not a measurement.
{"formula": "In4Sn3O12", "space_group": "P-1", "property": "band gap", "method": {"name": "HSE06, without phonons or spin–orbit coupling, but for the values that name the coupling", "program": "dft", "known_error": "In our tests on 31 oxides and halides of Zn, Cd, Ga, In, Ge, Sn or Sb, HSE06's gap was nearly always narrower than the measured one, by 0.55 eV on average."}, "notes": ["HSE06's band edges were sought on its k-mesh, at points where the ground state's bands lie at or near their edges, and where its own levels pointed to a narrower gap. So a place that symmetry doesn't fix is usually taken from those bands, and is only rough.", "The change that spin–orbit coupling makes to the gap is from HSE06 made self-consistent with it.", "Coordinates of k are in the reciprocal axes of the conventional cell."], "structure": {"cell": {"a": 6.175, "b": 6.278, "c": 12.513, "alpha": 99.46, "beta": 99.6, "gamma": 99.27}, "sites": [["In", "2i", 0.105, 0.1345, 0.4068], ["In", "2i", 0.185, 0.3931, 0.6838], ["In", "2i", 0.2025, 0.396, 0.1857], ["In", "2i", 0.3623, 0.6845, 0.9484], ["Sn", "2i", 0.1017, 0.1415, 0.9087], ["Sn", "2i", 0.3588, 0.6758, 0.4486], ["Sn", "2i", 0.4942, 0.9945, 0.7473], ["O", "2i", 0.0745, 0.4132, 0.8415], ["O", "2i", 0.0869, 0.8368, 0.9626], ["O", "2i", 0.0904, 0.8188, 0.4601], ["O", "2i", 0.0952, 0.4228, 0.3424], ["O", "2i", 0.1818, 0.0452, 0.1999], ["O", "2i", 0.1816, 0.0555, 0.7039], ["O", "2i", 0.311, 0.4089, 0.0374], ["O", "2i", 0.3298, 0.4268, 0.5434], ["O", "2i", 0.4075, 0.7004, 0.2895], ["O", "2i", 0.4161, 0.6826, 0.7795], ["O", "2i", 0.4309, 0.1012, 0.9031], ["O", "2i", 0.4545, 0.1117, 0.4111]], "relaxed_in": "r²SCAN", "starting_structure": "a calculated one from the Materials Project"}, "values": {"band_gap_eV": 2.76, "gap_type": "indirect", "valence_top_at": "near k = (−0.41, 0.33, 0.37)", "conduction_bottom_at": "Γ", "least_direct_gap_eV": 2.8, "least_direct_gap_at": "Γ", "band_gap_with_spin_orbit_eV": 2.76, "least_direct_gap_with_spin_orbit_eV": 2.8}, "measured": ["Measured on In4Sn3O12 (phase not stated): optical gap 3.5 eV (film, 1e+21 carriers per cm³, 298 K, rough value, sputtered at room temperature, degenerate n-type, optical transmission).", "Measured on In4Sn3O12 (alloy, R-3): optical gap 3.8 eV (film, UV absorption edge).", "Measured on In4Sn3O12 (R-3): optical gap 3.5 eV (rough estimate from transmission spectrum, degenerate n-type sputtered film, optical transmission)."], "ground_state": {"method": "r²SCAN", "program": "dft", "energy_above_hull_meV_per_atom": 39, "band_gap_eV": 1.79, "band_gap_with_spin_orbit_eV": 1.8, "magnetic_order": "none"}, "run_times": {"this_property": ["HSE06 single point with band energies (38 atoms, 24 k-points, bands at 5 k-points): 64 s on 32 vCPUs (AMD EPYC).", "HSE06 single point with band energies (38 atoms, 8 k-points, bands at 1 k-point): 33 s on 16 vCPUs (AMD EPYC).", "HSE06+SOC single point with band energies (38 atoms, 8 k-points, bands at 1 k-point): 5.5 min on 32 vCPUs (Intel Xeon).", "Together these used 3.6 vCPU-hours."]}}